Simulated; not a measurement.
{"formula": "AuSn", "space_group": "Cmcm", "property": "plasma frequency and Fermi velocity", "method": {"name": "r²SCAN", "program": "The DFT code and BoltzTraP2 26.3.1", "known_error": "In our tests on 28 metals, its plasma frequencies missed the measured ones by 13% in the median and were mostly too high, most of all in the magnets Fe and FeSn, at 1.7 and 2.6 times the measured."}, "notes": ["BoltzTraP2 interpolated the bands from 980 irreducible k-points. The sums over the Fermi surface are at 300 K, without spin–orbit coupling. The plasma frequency is Drude's, unscreened. All electrons are taken to have one mean free path λ, which isn't calculated. Correlations that make electrons heavier are left out."], "values": {"plasma_frequency_eV": 8.81, "rms_fermi_velocity_1e5_m_per_s": 12.4, "resistivity_times_mean_free_path_1e-16_ohm_m2": 8.12, "lowest_plasma_frequency_eV": 7.88, "highest_plasma_frequency_eV": 9.3, "resistivity_times_mean_free_path_along_best_axis_1e-16_ohm_m2": 7.45, "resistivity_times_mean_free_path_along_worst_axis_1e-16_ohm_m2": 9.78}, "structure": {"cell": {"a": 4.032, "b": 10.955, "c": 4.01}, "sites": [["Au", "4c", 0, 0.0989, 0.25], ["Sn", "4c", 0, 0.3562, 0.25]], "relaxed_in": "r²SCAN", "starting_structure": "a calculated one from the Alexandria database"}, "ground_state": {"method": "r²SCAN", "program": "dft", "energy_above_hull_meV_per_atom": 53, "magnetic_order": "none"}, "notes_on_the_results": {"notes": ["The plasma frequency is 9.30 eV along a, 9.19 along c and 7.88 along b, with a root mean square of 8.81.", "The resistivity times λ is 7.45 × 10⁻¹⁶ Ω m² along c, 7.51 along a and 9.78 along b, with a harmonic mean of 8.12.", "The remaining notes are on the crystal's structure and ground state.", "The crystal lies 53 meV per atom above another structure of this formula, a measured one (COD 1510301) in space group P6_3/mmc."]}, "run_times": {"this_property": ["r²SCAN single point with band energies, 4 runs (4 atoms, 480 k-points): from 7 s (bands at 156 k-points) to 16 s (bands at 320 k-points) on 4 vCPUs, summing to 46 s.", "r²SCAN single point with band energies (4 atoms, 480 k-points, bands at 980 k-points): 9 s on 16 vCPUs (AMD EPYC).", "BoltzTraP2, band interpolation and Boltzmann transport, 3 runs (4 atoms, 5 bands): from 11 s (156 irreducible k-points) to 18 s (980 irreducible k-points) on 4 vCPUs (AMD EPYC), summing to 41 s.", "Together these used 8.2 vCPU-minutes."]}}